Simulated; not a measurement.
{"formula": "BiNb3Te3", "space_group": "P6_3/m", "property": "electric field gradients and quadrupole couplings", "method": {"name": "r²SCAN+rVV10", "program": "dft", "known_error": "In our tests on 74 crystals, 83 quadrupole couplings of various elements lay typically 10% from the measured ones, and within 25% four times in five, though small ones can be far off."}, "notes": ["The gradients are for atoms at rest. Vzz is the tensor's principal value of largest size. A coupling is the size of eQVzz/h, for the isotope's tabulated quadrupole moment Q (Stone, IAEA, INDC(NDS)-0833, 2021, and for Bi arXiv:2503.19488). The gradients are calculated with harder PAW data than usual, which can change the gradients at elements other than Bi by about a tenth.", "Spin–orbit coupling is left out, which can move the gradients at and beside Bi and Te. In our tests it moved some heavy elements' by next to nothing, and Bi's in Bi₂Se₃ by over half."], "caution": "Some of these results are doubtful; see the notes after them.", "structure": {"cell": {"a": 10.669, "c": 3.743}, "sites": [["Bi", "2c", "1/3", "2/3", 0.25], ["Nb", "6h", 0.4876, 0.1035, 0.25], ["Te", "6h", 0.3369, 0.2733, 0.25]], "relaxed_in": "r²SCAN+rVV10", "starting_structure": "a guess, made by putting other elements into another crystal's structure, and relaxing or resizing it with learned potentials"}, "values": {"sites": {"Bi": {"Vzz_1e21_V_per_m2": -1.6, "asymmetry": 0.0, "Vzz_axis": "along c", "isotope": "209Bi", "quadrupole_coupling_size_MHz": 16.3, "highest_NQR_line_MHz": 2.72}, "Nb": {"Vzz_1e21_V_per_m2": -3.54, "asymmetry": 0.94, "isotope": "93Nb", "quadrupole_coupling_size_MHz": 27.4, "highest_NQR_line_MHz": 4.22}, "Te": {"Vzz_1e21_V_per_m2": -6.25, "asymmetry": 0.17}}}, "ground_state": {"method": "r²SCAN+rVV10", "program": "dft", "energy_above_hull_meV_per_atom": 54, "magnetic_order": "none"}, "notes_on_the_results": {"notes": ["At Bi, a coarser mesh of k-points changes the gradient by 6%.", "By Löwdin's projections, Bi's p orbital along the axis of Vzz holds 1.15 electrons, and the two across it 1.15 each on average. These counts move charge from anions to cations, so they compare only between sites with like neighbours, and to about 0.03 electron. In our tests an imbalance of under 0.2 electron followed the gradient poorly.", "At Nb and Te, a coarser mesh of k-points may change the gradient by up to a quarter, or by 0.04 × 10²¹ V/m² where it is small.", "Where the asymmetry is near 1, Vzz's sign and axis say little."]}, "run_times": {"this_property": ["r²SCAN+rVV10 single point with electric field gradients, 2 runs (14 atoms, 800 eV cutoff): 55 s (325 k-points) and 2.2 min (612 k-points) on 16 vCPUs (Intel Xeon).", "r²SCAN+rVV10 single point (14 atoms, 325 k-points): 25 s on 16 vCPUs (Intel Xeon).", "Together these used 57 vCPU-minutes."]}}